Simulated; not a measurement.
{"formula": "TiRuTe", "space_group": "F-43m", "property": "orbital make-up of the electronic states", "method": {"name": "r²SCAN, with Löwdin's projections of the states", "program": "our DFT code", "known_error": "In our tests on 61 crystals, our DFT code and VASP agreed within 0.05 eV on a centre and 1 point on a share nine times in ten, but another choice of orbitals often changes a share by 10 to 60% of itself, and typically moves a centre by 0.1 eV, or by 0.3 for an early metal's d and 0.7 for a metal's p."}, "notes": ["Our DFT code projects the states on free atoms' orbitals, made orthogonal by Löwdin's method, and our own script averages over energy, so counts and shares are approximate.", "A shell's centre is the mean energy of the middle 80% of its filled states, over all its element's atoms, and its marks are the means around their 10% and 90% points. Its count includes its share of the bonds, so a formally empty shell has one too.", "Energies are from the valence-band top, and states are counted down to −12 eV, or −17 for Ti 3d, Te 5s and Te 5p. A shell may have gaps between its marks, so its centre is a mean and needn't be a level. Weight in a distant band can pull a mark far out, and the centre too.", "The shares of the highest filled and the lowest empty state are means over any states that are degenerate with them. Those within 0.3 eV can differ, since a flatter band nearby can outweigh that state.", "The rest of the states lies in shells that aren't named, such as most elements' outer s, or in no orbital, as between the atoms. Most metals' empty p shells aren't projected on, so their neighbours' counts and shares take in part of that weight.", "These states are calculated without spin–orbit coupling, which would split Te 5p."], "caution": "The crystal's structure or ground state is in some doubt; see the notes after the results.", "values": {"filled_shells": {"Ti 3d": {"electrons_per_atom": 2.9, "centre_eV": -1.53, "lower_mark_eV": -4.9, "upper_mark_eV": -0.3}, "Ru 4d": {"electrons_per_atom": 7.6, "centre_eV": -2.16, "lower_mark_eV": -4.8, "upper_mark_eV": -0.8}, "Te 5s": {"electrons_per_atom": 1.6, "centre_eV": -12.57, "lower_mark_eV": -13.0, "upper_mark_eV": -9.9}, "Te 5p": {"electrons_per_atom": 4.2, "centre_eV": -4.62, "lower_mark_eV": -6.0, "upper_mark_eV": -1.1}}, "shares_within_0.3_eV_of_the_valence_band_top_percent": {"Ti 3d": 60, "Ru 4d": 21, "Te 5p": 11, "the rest": 7}, "shares_within_0.3_eV_of_the_conduction_band_bottom_percent": {"Ti 3d": 88, "Te 5p": 4, "Ru 4d": 3, "Te 5s": 1, "the rest": 4}, "shares_of_the_highest_filled_state_percent": {"Ti 3d": 87, "Te 5p": 5, "Ru 4d": 1, "the rest": 7}, "shares_of_the_lowest_empty_state_percent": {"Ti 3d": 97, "the rest": 3}}, "structure": {"cell": {"a": 6.103}, "sites": [["Ti", "4a", 0, 0, 0], ["Ru", "4c", 0.25, 0.25, 0.25], ["Te", "4b", 0.5, 0.5, 0.5]], "relaxed_in": "r²SCAN", "starting_structure": "a calculated one from the Open Quantum Materials Database"}, "ground_state": {"method": "r²SCAN", "program": "our DFT code", "energy_above_hull_meV_per_atom": 40, "magnetic_order": "none"}, "notes_on_the_results": {"notes": ["The remaining notes are on the crystal's structure and ground state.", "Without spin–orbit coupling, a narrow gap in r²SCAN of a compound of Sb, Te, Hg or Tl can be too wide as well as too narrow."]}, "run_times": {"this_property": ["Our DFT code, r²SCAN single point with density of states (3 atoms, 7×7×7 k-mesh, 16×16×16 k-mesh for the density of states): 9 s on 4 vCPUs (AMD EPYC)."]}}